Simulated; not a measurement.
{"material": "Ta₃B₄ on β-Ga₂O₃(001)", "family": "contacts to zinc oxide and gallium oxide", "design": {"semiconductor": "beta-Ga2O3", "face": "(001)", "contact": "Ta3B4"}, "name": "Ta₃B₄ on β-Ga₂O₃(001)", "semiconductor": "beta-Ga2O3", "semiconductor_face": "(001)", "contact": "Ta3B4", "contact_structure": "relaxed from COD 1511517", "contact_space_group": "Immm", "spin": "none, so any magnetic order is left out", "terminating_element": null, "segregated_element": null, "method": "Periodic cells of alternating semiconductor and contact, each with two interfaces and its own orientation of the contact, which takes the strain. The learned potential PET-MAD chose each cell's endings and arrangement. The DFT code then relaxed all but the semiconductor's middle in r²SCAN (PAW, 480 eV). A barrier joins r²SCAN's Fermi level to the bulk's HSE06 band edges through the electrostatic potential in that middle. It and the interface energy are means of the cell's two interfaces. The interface energy is against the bulk semiconductor and the strained contact, whose strain energy is the learned potential's, at the chemical potentials given, which are in the middle of any range that is left free, and against the pure element for any added atoms. That with no reservoir has each cell at the potentials that favour it least, of those that the two crystals allow. A relaxation has settled once its forces are under 0.12 eV/Å and the next step promises under 0.03 eV, or once they are under 0.35 eV/Å and two steps have gained under 0.03 eV.", "check_against_measurements": {"summary": "This method failed its comparison with measurements on such contacts. Against published electron barriers of 28 contacts on ZnO and β-Ga₂O₃, it was 0.57 eV off (root mean square), and 0.28 eV too low on average. The difference between two contacts was 0.75 eV off, which is worse than the 0.25 eV of predicting none, as it makes barriers vary with the metal far more than measured ones do. Compounds and interface energies are unchecked. That comparison came before the search was made to favour stoichiometric faces, and a rerun of most of its cases was still worse than predicting none. The calculated gaps of ZnO and β-Ga₂O₃ are only 2.50 and 4.19 eV, against a measured 3.35 (as quoted in Allen's thesis, University of Canterbury, 2008) and 4.88 (as quoted by Mock et al., Physical Review B 96, 245205, 2017), so hole barriers are probably too low. So these values are this method's, and aren't known to be a real contact's.", "properties": {}}, "notes": ["every interface is clean and at 0 K; the search lets the outer 3 to 4 Å of each crystal mix, which for a reactive metal can take up most or all of the contact, as that may be only 11 Å thick", "the search is short and can miss the lowest arrangement, and the barriers have no image lowering or band bending", "the k-mesh is shifted to leave out the zone's centre, so states at a band's very edge aren't sampled; a negative barrier means that the Fermi level lies in the band, and its size is rough", "in choosing the cells, any more or less O than a stoichiometric face has was priced at whichever end of the semiconductor's range of chemical potentials favours it least"], "caution": "Some of these results are doubtful; see the notes after them.", "electron_barrier_eV": -0.04, "hole_barrier_eV": 4.23, "hse06_band_gap_eV": 4.19, "interface_energy_J_per_m2": 1.59, "interface_energy_with_no_reservoir_J_per_m2": 2.38, "values_are": "means over the cells", "cells_without_a_result": 0, "barrier_standard_error_eV": 0.16, "barrier_standard_error_is": "from the 0.27 eV by which such a contact's cells usually scatter", "chemical_potentials_against_the_elements_eV": {"Ga": -2.61, "O": -1.74, "Ta": -0.96, "B": -0.72}, "cells": [{"contact_face": "(001)", "contact_strains_percent": [6.7, -3.2], "area_angstrom2": 74.5, "formula": "B56Ga64O96Ta49", "electron_barrier_eV": 0.01, "hole_barrier_eV": 4.18, "interface_energy_J_per_m2": 1.97, "k_mesh": [4, 4, 1], "largest_force_eV_per_angstrom": 0.106, "relaxation_settled": true, "thickest_mixed_layer_angstrom": 0.0, "contact_atoms": 105, "contact_atoms_over_3.6_angstrom_from_the_semiconductors": 75, "structure_from_the_learned_potential": {"lattice_angstrom": [[4.557, 6.128, 0.0], [-7.596, 6.128, 0.0], [5.642, 0.366, 38.841]], "species": ["Ta", "Ta", "Ta", "Ta", "Ta", "Ta", "Ta", "B", "B", "B", "B", "B", "B", "B", "B", "B", "B", "B", "B", "B", "B", "Ta", "Ta", "Ta", "Ta", "Ta", "Ta", "Ta", "O", "O", "O", "O", "Ga", "O", "Ga", "Ga", "Ga", "O", "O", "O", "Ga", "Ga", "Ga", "Ga", "O", "O", "O", "O", "O", "O", "O", "O", "Ga", "Ga", "Ga", "Ga", "O", "O", "O", "O", "Ga", "Ga", "Ga", "Ga", "O", "O", "O", "O", "O", "O", "O", "O", "Ga", "Ga", "Ga", "Ga", "O", "O", "O", "O", "Ga", "Ga", "Ga", "Ga", "O", "O", "O", "O", "O", "O", "O", "O", "Ga", "Ga", "Ga", "Ga", "O", "O", "O", "O", "Ga", "Ga", "Ga", "Ga", "O", "O", "O", "O", "O", "O", "O", "O", "Ga", "Ga", "Ga", "Ga", "O", "O", "O", "O", "Ga", "Ga", "Ga", "Ga", "O", "O", "O", "O", "O", "O", "O", "O", "Ga", "Ga", "Ga", "Ga", "O", "O", "O", "O", "Ga", "Ga", "Ga", "Ga", "O", "O", "O", "O", "O", "O", "O", "O", "Ga", "Ga", "Ga", "Ga", "O", "O", "O", "O", "Ga", "Ga", "Ga", "Ga", "O", "O", "O", "O", "O", "O", "O", "O", "Ga", "Ga", "Ga", "Ga", "O", "O", "O", "Ga", "Ga", "Ga", "O", "Ga", "O", "O", "O", "O", "Ta", "Ta", "Ta", "Ta", "Ta", "Ta", "Ta", "B", "B", "B", "B", "B", "B", "B", "B", "B", "B", "B", "B", "B", "B", "Ta", "Ta", "Ta", "Ta", "Ta", "Ta", "Ta", "Ta", "Ta", "Ta", "Ta", "Ta", "Ta", "Ta", "B", "B", "B", "B", "B", "B", "B", "B", "B", "B", "B", "B", "B", "B", "Ta", "Ta", "Ta", "Ta", "Ta", "Ta", "Ta", "B", "B", "B", "B", "B", "B", "B", "B", "B", "B", "B", "B", "B", "B", "Ta", "Ta", "Ta", "Ta", "Ta", "Ta", "Ta"], "cartesian_positions_angstrom": [[-3.588, 11.125, -15.121], [2.494, 7.64, -15.054], [-2.017, 8.478, -15.048], [0.964, 3.255, -15.044], [-5.11, 6.733, -15.033], [-3.599, 4.117, -15.006], [-0.527, 5.889, -14.992], [-4.365, 8.945, -14.359], [0.204, 1.055, -14.33], [1.743, 5.437, -14.302], [-1.28, 10.683, -14.302], [-2.817, 6.312, -14.277], [-1.286, 3.681, -14.27], [0.228, 8.061, -14.222], [-6.673, 5.846, -13.428], [-3.588, 7.662, -13.397], [2.499, 4.129, -13.363], [-2.058, 4.995, -13.357], [1.038, 6.758, -13.349], [-0.521, 2.34, -13.314], [-0.566, 9.352, -13.286], [-2.843, 9.834, -12.745], [-5.83, 8.014, -12.556], [3.254, 6.276, -12.532], [-2.761, 2.83, -12.509], [0.158, 4.554, -12.429], [-4.259, 5.5, -12.404], [-1.433, 7.121, -12.309], [-5.514, 6.608, -11.055], [-2.868, 6.338, -10.87], [-0.117, 6.088, -10.859], [3.104, 6.254, -10.625], [0.024, 9.694, -10.424], [1.535, 8.422, -10.284], [-1.331, 3.433, -10.273], [-3.004, 9.584, -10.227], [1.501, 3.372, -10.21], [-1.336, 8.355, -10.198], [0.027, 2.269, -9.677], [-4.511, 8.611, -9.646], [1.46, 6.581, -9.565], [-4.48, 6.718, -9.449], [-1.499, 6.531, -9.434], [-0.082, 0.49, -9.243], [-4.524, 4.736, -8.902], [1.499, 4.715, -8.86], [-1.524, 4.648, -8.826], [-2.975, 10.872, -8.807], [0.012, 6.754, -8.185], [-2.997, 6.762, -8.14], [-6.031, 6.751, -8.126], [2.959, 6.741, -8.061], [-3.039, 4.81, -7.45], [-1.495, 10.962, -7.431], [0.003, 4.814, -7.42], [3.016, 4.836, -7.384], [-1.515, 9.039, -7.242], [-3.044, 2.903, -7.234], [0.004, 2.924, -7.078], [-4.556, 9.081, -7.043], [-0.001, 8.076, -6.825], [-6.068, 8.079, -6.775], [-3.028, 8.099, -6.788], [-1.533, 1.974, -6.77], [-3.026, 11.335, -6.276], [-4.543, 5.177, -6.292], [1.496, 5.216, -6.268], [-1.524, 5.194, -6.289], [-0.003, 7.626, -5.063], [-1.529, 1.479, -5.03], [-3.028, 7.602, -5.044], [-6.074, 7.58, -5.03], [-3.038, 10.878, -4.484], [-4.557, 4.751, -4.484], [1.519, 4.751, -4.484], [-1.519, 4.751, -4.484], [0.0, 3.757, -4.196], [-4.557, 9.885, -4.196], [-3.038, 3.757, -4.196], [-1.519, 9.885, -4.196], [0.0, 1.848, -3.866], [-4.557, 7.976, -3.866], [1.519, 7.976, -3.866], [-1.519, 7.976, -3.866], [-3.038, 12.213, -3.178], [-4.557, 6.085, -3.178], [1.519, 6.085, -3.178], [-1.519, 6.085, -3.178], [0.0, 8.141, -2.462], [-1.519, 2.013, -2.462], [-3.038, 8.141, -2.462], [-6.076, 8.141, -2.462], [0.0, 6.251, -1.775], [3.038, 6.251, -1.775], [-3.038, 6.251, -1.775], [-6.076, 6.251, -1.775], [0.0, 4.341, -1.445], [3.038, 4.341, -1.445], [-3.038, 4.341, -1.445], [-1.519, 10.469, -1.445], [0.0, 9.476, -1.156], [-1.519, 3.348, -1.156], [-3.038, 9.476, -1.156], [1.519, 3.348, -1.156], [0.0, 0.476, -0.616], [-4.557, 6.604, -0.616], [1.519, 6.604, -0.616], [-1.519, 6.604, -0.616], [0.0, 9.008, 0.616], [-1.519, 2.88, 0.616], [-3.038, 9.008, 0.616], [1.519, 2.88, 0.616], [0.0, 0.008, 1.156], [-4.557, 6.136, 1.156], [1.519, 6.136, 1.156], [-1.519, 6.136, 1.156], [0.0, 5.143, 1.445], [3.038, 5.143, 1.445], [-3.038, 5.143, 1.445], [-6.076, 5.143, 1.445], [0.0, 3.233, 1.775], [-4.557, 9.361, 1.775], [-3.038, 3.233, 1.775], [-1.519, 9.361, 1.775], [0.0, 1.343, 2.462], [-4.557, 7.471, 2.462], [1.519, 7.471, 2.462], [-1.519, 7.471, 2.462], [0.0, 9.527, 3.178], [-1.519, 3.399, 3.178], [-3.038, 9.527, 3.178], [1.519, 3.399, 3.178], [0.0, 7.636, 3.866], [-1.519, 1.509, 3.866], [-3.038, 7.636, 3.866], [-6.076, 7.636, 3.866], [0.0, 5.727, 4.196], [3.038, 5.727, 4.196], [-3.038, 5.727, 4.196], [-6.076, 5.727, 4.196], [-4.557, 4.734, 4.484], [-1.519, 4.734, 4.484], [-3.038, 10.861, 4.484], [1.519, 4.734, 4.484], [-0.002, 1.905, 5.03], [-4.548, 8.007, 5.03], [1.509, 8.011, 5.044], [-1.517, 7.986, 5.064], [-4.553, 4.291, 6.289], [-1.534, 4.308, 6.291], [-3.015, 10.396, 6.269], [1.505, 4.278, 6.276], [-4.543, 7.512, 6.77], [1.51, 7.513, 6.789], [-0.008, 1.404, 6.775], [-1.517, 7.536, 6.825], [3.038, 6.53, 7.041], [-6.08, 6.56, 7.076], [-3.032, 6.581, 7.234], [-0.004, 6.573, 7.24], [3.059, 4.647, 7.385], [-1.523, 10.799, 7.42], [-0.025, 4.65, 7.431], [-3.037, 4.674, 7.449], [-4.48, 8.871, 8.06], [-0.045, 2.732, 8.124], [-3.079, 2.724, 8.139], [-1.532, 8.858, 8.185], [1.452, 4.74, 8.809], [-4.552, 4.837, 8.826], [-3.02, 10.897, 8.862], [-1.553, 4.748, 8.9], [1.596, 2.866, 9.247], [-0.02, 9.084, 9.434], [-1.596, 2.766, 9.447], [-2.981, 9.029, 9.564], [2.988, 7.0, 9.636], [-6.103, 7.211, 9.673], [-0.174, 7.254, 10.191], [-3.023, 12.244, 10.207], [1.484, 6.032, 10.224], [-4.74, 6.054, 10.27], [-3.05, 7.182, 10.286], [-1.532, 5.915, 10.423], [-4.62, 9.353, 10.622], [-1.398, 9.518, 10.86], [-3.205, 3.154, 10.872], [-0.556, 2.87, 11.048], [-0.073, 8.494, 12.309], [-1.801, 3.988, 12.404], [-1.674, 11.055, 12.426], [-3.314, 6.651, 12.509], [-4.773, 9.337, 12.534], [-0.24, 1.472, 12.558], [1.323, 5.779, 12.739], [-0.954, 6.262, 13.286], [-5.554, 7.146, 13.314], [-2.554, 8.853, 13.349], [-4.014, 4.49, 13.356], [3.579, 5.357, 13.361], [2.073, 7.95, 13.395], [0.594, 3.638, 13.429], [-1.746, 7.552, 14.222], [-4.792, 5.803, 14.27], [-3.257, 3.172, 14.275], [-3.261, 10.176, 14.3], [-0.239, 4.93, 14.306], [1.315, 2.302, 14.332], [2.845, 6.669, 14.358], [-0.989, 9.724, 14.992], [-2.478, 5.369, 15.008], [-0.967, 2.753, 15.036], [-7.039, 6.23, 15.045], [0.498, 7.135, 15.047], [-4.012, 7.974, 15.053], [2.072, 4.491, 15.12], [2.824, 6.686, 16.884], [-0.216, 4.936, 16.889], [-3.254, 3.183, 16.871], [-1.747, 7.552, 16.877], [-4.773, 5.793, 16.865], [-3.242, 10.175, 16.886], [1.296, 2.293, 16.893], [2.063, 4.49, 17.593], [-0.977, 2.74, 17.576], [0.542, 7.119, 17.575], [-2.499, 5.363, 17.566], [-0.975, 9.74, 17.563], [-4.018, 7.987, 17.577], [-7.053, 6.238, 17.573], [1.302, 5.805, 18.539], [-1.741, 4.049, 18.527], [-0.219, 8.429, 18.524], [-3.26, 6.674, 18.527], [-1.734, 11.053, 18.529], [-4.772, 9.302, 18.538], [-0.219, 1.423, 18.537], [-0.977, 6.24, 19.417], [-4.019, 4.484, 19.418], [-2.493, 8.869, 19.423], [-5.537, 7.109, 19.417], [3.584, 5.365, 19.423], [0.543, 3.61, 19.424], [2.062, 7.988, 19.42], [1.305, 5.802, 20.314], [-1.738, 4.046, 20.302], [-0.217, 8.428, 20.304], [-3.259, 6.677, 20.303], [-1.741, 11.054, 20.311], [-4.772, 9.305, 20.314], [-0.218, 1.421, 20.317], [0.543, 7.113, 21.268], [-2.498, 5.361, 21.249], [-0.977, 9.742, 21.269], [-4.012, 7.992, 21.265], [-7.055, 6.24, 21.28], [2.065, 4.489, 21.276], [-0.977, 2.733, 21.268], [-0.217, 4.917, 21.952], [-3.258, 3.167, 21.956], [-1.729, 7.56, 21.947], [-4.786, 5.805, 21.953], [-3.255, 10.188, 21.975], [1.315, 2.302, 21.963], [2.821, 6.67, 21.97]]}, "structure_relaxed_in_r2scan": {"lattice_angstrom": [[4.557, 6.128, 0.0], [-7.596, 6.128, 0.0], [5.662, 0.398, 38.861]], "species": ["Ta", "Ta", "Ta", "Ta", "Ta", "Ta", "Ta", "B", "B", "B", "B", "B", "B", "B", "B", "B", "B", "B", "B", "B", "B", "Ta", "Ta", "Ta", "Ta", "Ta", "Ta", "Ta", "O", "O", "O", "O", "Ga", "O", "Ga", "Ga", "Ga", "O", "O", "O", "Ga", "Ga", "Ga", "Ga", "O", "O", "O", "O", "O", "O", "O", "O", "Ga", "Ga", "Ga", "Ga", "O", "O", "O", "O", "Ga", "Ga", "Ga", "Ga", "O", "O", "O", "O", "O", "O", "O", "O", "Ga", "Ga", "Ga", "Ga", "O", "O", "O", "O", "Ga", "Ga", "Ga", "Ga", "O", "O", "O", "O", "O", "O", "O", "O", "Ga", "Ga", "Ga", "Ga", "O", "O", "O", "O", "Ga", "Ga", "Ga", "Ga", "O", "O", "O", "O", "O", "O", "O", "O", "Ga", "Ga", "Ga", "Ga", "O", "O", "O", "O", "Ga", "Ga", "Ga", "Ga", "O", "O", "O", "O", "O", "O", "O", "O", "Ga", "Ga", "Ga", "Ga", "O", "O", "O", "O", "Ga", "Ga", "Ga", "Ga", "O", "O", "O", "O", "O", "O", "O", "O", "Ga", "Ga", "Ga", "Ga", "O", "O", "O", "O", "Ga", "Ga", "Ga", "Ga", "O", "O", "O", "O", "O", "O", "O", "O", "Ga", "Ga", "Ga", "Ga", "O", "O", "O", "Ga", "Ga", "Ga", "O", "Ga", "O", "O", "O", "O", "Ta", "Ta", "Ta", "Ta", "Ta", "Ta", "Ta", "B", "B", "B", "B", "B", "B", "B", "B", "B", "B", "B", "B", "B", "B", "Ta", "Ta", "Ta", "Ta", "Ta", "Ta", "Ta", "Ta", "Ta", "Ta", "Ta", "Ta", "Ta", "Ta", "B", "B", "B", "B", "B", "B", "B", "B", "B", "B", "B", "B", "B", "B", "Ta", "Ta", "Ta", "Ta", "Ta", "Ta", "Ta", "B", "B", "B", "B", "B", "B", "B", "B", "B", "B", "B", "B", "B", "B", "Ta", "Ta", "Ta", "Ta", "Ta", "Ta", "Ta"], "cartesian_positions_angstrom": [[-3.607, 11.102, -15.12], [2.472, 7.607, -15.054], [-2.038, 8.447, -15.047], [0.951, 3.238, -15.044], [-5.117, 6.718, -15.052], [-3.604, 4.098, -15.038], [-0.543, 5.87, -14.987], [-4.38, 8.917, -14.375], [0.189, 1.027, -14.335], [1.732, 5.428, -14.311], [-1.294, 10.663, -14.365], [-2.843, 6.287, -14.258], [-1.312, 3.653, -14.252], [0.222, 8.043, -14.268], [-6.669, 5.828, -13.428], [-3.618, 7.629, -13.378], [2.462, 4.098, -13.38], [-2.098, 4.962, -13.336], [1.002, 6.739, -13.329], [-0.534, 2.318, -13.304], [-0.559, 9.336, -13.324], [-2.849, 9.815, -12.797], [-5.839, 7.972, -12.554], [3.246, 6.22, -12.512], [-2.8, 2.816, -12.514], [0.118, 4.554, -12.42], [-4.343, 5.447, -12.434], [-1.465, 7.125, -12.289], [-5.552, 6.603, -11.027], [-2.882, 6.347, -10.842], [-0.134, 6.114, -10.818], [3.073, 6.264, -10.597], [0.009, 9.702, -10.406], [1.547, 8.438, -10.252], [-1.331, 3.432, -10.282], [-2.974, 9.586, -10.252], [1.506, 3.392, -10.205], [-1.35, 8.358, -10.121], [0.034, 2.282, -9.652], [-4.495, 8.63, -9.666], [1.441, 6.595, -9.566], [-4.45, 6.734, -9.481], [-1.5, 6.532, -9.425], [-0.073, 0.498, -9.265], [-4.522, 4.756, -8.86], [1.507, 4.729, -8.826], [-1.518, 4.652, -8.79], [-2.976, 10.882, -8.794], [0.015, 6.762, -8.148], [-2.994, 6.78, -8.116], [-6.023, 6.769, -8.115], [2.98, 6.756, -8.042], [-3.037, 4.832, -7.449], [-1.484, 10.993, -7.443], [0.006, 4.833, -7.42], [3.025, 4.857, -7.4], [-1.506, 9.068, -7.181], [-3.042, 2.925, -7.175], [0.009, 2.949, -7.022], [-4.552, 9.101, -7.022], [0.002, 8.087, -6.818], [-6.063, 8.092, -6.785], [-3.026, 8.119, -6.793], [-1.524, 1.982, -6.771], [-3.019, 11.341, -6.26], [-4.538, 5.194, -6.268], [1.504, 5.223, -6.252], [-1.523, 5.21, -6.265], [-0.001, 7.638, -5.043], [-1.527, 1.495, -5.014], [-3.03, 7.626, -5.032], [-6.072, 7.604, -5.019], [-3.038, 10.878, -4.484], [-4.557, 4.751, -4.484], [1.519, 4.751, -4.484], [-1.519, 4.751, -4.484], [0.0, 3.757, -4.196], [-4.557, 9.885, -4.196], [-3.038, 3.757, -4.196], [-1.519, 9.885, -4.196], [0.0, 1.848, -3.866], [-4.557, 7.976, -3.866], [1.519, 7.976, -3.866], [-1.519, 7.976, -3.866], [-3.038, 12.213, -3.178], [-4.557, 6.085, -3.178], [1.519, 6.085, -3.178], [-1.519, 6.085, -3.178], [0.0, 8.141, -2.462], [-1.519, 2.013, -2.462], [-3.038, 8.141, -2.462], [-6.076, 8.141, -2.462], [0.0, 6.251, -1.775], [3.038, 6.251, -1.775], [-3.038, 6.251, -1.775], [-6.076, 6.251, -1.775], [0.0, 4.341, -1.445], [3.038, 4.341, -1.445], [-3.038, 4.341, -1.445], [-1.519, 10.469, -1.445], [0.0, 9.476, -1.156], [-1.519, 3.348, -1.156], [-3.038, 9.476, -1.156], [1.519, 3.348, -1.156], [0.0, 0.476, -0.616], [-4.557, 6.604, -0.616], [1.519, 6.604, -0.616], [-1.519, 6.604, -0.616], [0.0, 9.008, 0.616], [-1.519, 2.88, 0.616], [-3.038, 9.008, 0.616], [1.519, 2.88, 0.616], [0.0, 0.008, 1.156], [-4.557, 6.136, 1.156], [1.519, 6.136, 1.156], [-1.519, 6.136, 1.156], [0.0, 5.143, 1.445], [3.038, 5.143, 1.445], [-3.038, 5.143, 1.445], [-6.076, 5.143, 1.445], [0.0, 3.233, 1.775], [-4.557, 9.361, 1.775], [-3.038, 3.233, 1.775], [-1.519, 9.361, 1.775], [0.0, 1.343, 2.462], [-4.557, 7.471, 2.462], [1.519, 7.471, 2.462], [-1.519, 7.471, 2.462], [0.0, 9.527, 3.178], [-1.519, 3.399, 3.178], [-3.038, 9.527, 3.178], [1.519, 3.399, 3.178], [0.0, 7.636, 3.866], [-1.519, 1.509, 3.866], [-3.038, 7.636, 3.866], [-6.076, 7.636, 3.866], [0.0, 5.727, 4.196], [3.038, 5.727, 4.196], [-3.038, 5.727, 4.196], [-6.076, 5.727, 4.196], [-4.557, 4.734, 4.484], [-1.519, 4.734, 4.484], [-3.038, 10.861, 4.484], [1.519, 4.734, 4.484], [-0.004, 1.88, 5.019], [-4.55, 7.989, 5.014], [1.51, 7.985, 5.031], [-1.518, 7.972, 5.043], [-4.554, 4.272, 6.265], [-1.54, 4.288, 6.267], [-3.025, 10.387, 6.251], [1.499, 4.268, 6.259], [-4.553, 7.499, 6.77], [1.507, 7.489, 6.792], [-0.014, 1.388, 6.784], [-1.521, 7.522, 6.818], [3.033, 6.508, 7.019], [-6.086, 6.532, 7.021], [-3.035, 6.556, 7.174], [-0.014, 6.541, 7.181], [3.05, 4.624, 7.4], [-1.527, 10.776, 7.419], [-0.037, 4.616, 7.442], [-3.041, 4.649, 7.449], [-4.501, 8.853, 8.041], [-0.055, 2.711, 8.113], [-3.084, 2.701, 8.115], [-1.535, 8.848, 8.148], [1.454, 4.726, 8.793], [-4.561, 4.828, 8.79], [-3.028, 10.879, 8.825], [-1.557, 4.724, 8.858], [1.59, 2.854, 9.264], [-0.02, 9.076, 9.424], [-1.628, 2.746, 9.478], [-2.963, 9.012, 9.564], [2.972, 6.978, 9.663], [-6.114, 7.198, 9.65], [-0.172, 7.25, 10.121], [-3.028, 12.216, 10.203], [1.453, 6.022, 10.251], [-4.748, 6.049, 10.28], [-3.069, 7.168, 10.25], [-1.532, 5.904, 10.405], [-4.594, 9.342, 10.596], [-1.388, 9.493, 10.816], [-3.197, 3.132, 10.841], [-0.527, 2.875, 11.024], [-0.059, 8.479, 12.287], [-1.738, 4.03, 12.432], [-1.64, 11.05, 12.417], [-3.28, 6.66, 12.513], [-4.77, 9.384, 12.51], [-0.242, 1.504, 12.552], [1.324, 5.788, 12.795], [-0.965, 6.268, 13.325], [-5.547, 7.158, 13.302], [-2.526, 8.864, 13.326], [-3.984, 4.514, 13.334], [3.61, 5.377, 13.376], [2.094, 7.974, 13.375], [0.587, 3.648, 13.426], [-1.746, 7.56, 14.267], [-4.77, 5.823, 14.25], [-3.24, 3.188, 14.255], [-3.257, 10.175, 14.308], [-0.23, 4.94, 14.364], [1.325, 2.32, 14.333], [2.856, 6.686, 14.372], [-0.981, 9.733, 14.985], [-2.478, 5.377, 15.037], [-0.966, 2.757, 15.049], [-7.033, 6.236, 15.042], [0.513, 7.156, 15.045], [-3.997, 7.996, 15.051], [2.083, 4.501, 15.118], [2.831, 6.693, 16.894], [-0.205, 4.947, 16.901], [-3.239, 3.198, 16.882], [-1.74, 7.567, 16.884], [-4.771, 5.806, 16.868], [-3.237, 10.188, 16.894], [1.301, 2.302, 16.902], [2.07, 4.5, 17.589], [-0.966, 2.752, 17.572], [0.551, 7.129, 17.571], [-2.491, 5.377, 17.567], [-0.968, 9.749, 17.56], [-4.011, 7.997, 17.566], [-7.046, 6.247, 17.573], [1.31, 5.815, 18.544], [-1.73, 4.06, 18.532], [-0.209, 8.44, 18.525], [-3.255, 6.687, 18.531], [-1.723, 11.063, 18.534], [-4.762, 9.316, 18.538], [-0.211, 1.432, 18.542], [-0.972, 6.247, 19.428], [-4.014, 4.495, 19.421], [-2.482, 8.875, 19.426], [-5.535, 7.125, 19.433], [3.593, 5.377, 19.438], [0.552, 3.624, 19.431], [2.068, 8.0, 19.43], [1.31, 5.812, 20.328], [-1.73, 4.057, 20.316], [-0.209, 8.44, 20.318], [-3.254, 6.684, 20.322], [-1.736, 11.064, 20.326], [-4.761, 9.313, 20.328], [-0.212, 1.431, 20.334], [0.545, 7.12, 21.288], [-2.49, 5.372, 21.27], [-0.97, 9.753, 21.287], [-4.005, 8.003, 21.293], [-7.049, 6.25, 21.3], [2.071, 4.495, 21.293], [-0.971, 2.743, 21.288], [-0.215, 4.925, 21.958], [-3.251, 3.179, 21.966], [-1.722, 7.57, 21.957], [-4.779, 5.812, 21.965], [-3.245, 10.194, 21.991], [1.32, 2.306, 21.976], [2.819, 6.674, 21.977]]}}, {"contact_face": "(001)", "contact_strains_percent": [-3.0, -6.8], "area_angstrom2": 74.5, "formula": "B64Ga64O96Ta56", "electron_barrier_eV": -0.16, "hole_barrier_eV": 4.34, "interface_energy_J_per_m2": 1.34, "rough_electron_barriers_at_the_semiconductors_upper_and_lower_faces_from_the_field_in_its_middle_eV": [-0.29, -0.02], "k_mesh": [4, 2, 1], "largest_force_eV_per_angstrom": 0.042, "relaxation_settled": true, "thickest_mixed_layer_angstrom": 0.0, "contact_atoms": 120, "contact_atoms_over_3.6_angstrom_from_the_semiconductors": 82, "structure_from_the_learned_potential": {"lattice_angstrom": [[-6.077, 0.0, 0.0], [0.0, -12.256, 0.0], [2.015, 0.017, 39.415]], "species": ["Ta", "Ta", "Ta", "Ta", "Ta", "Ta", "Ta", "Ta", "B", "B", "B", "B", "B", "B", "B", "B", "B", "B", "B", "B", "B", "B", "B", "B", "Ta", "Ta", "Ta", "Ta", "Ta", "Ta", "Ta", "Ta", "O", "O", "O", "O", "Ga", "Ga", "O", "O", "Ga", "Ga", "O", "O", "Ga", "Ga", "Ga", "Ga", "O", "O", "O", "O", "O", "O", "O", "O", "Ga", "Ga", "Ga", "Ga", "O", "O", "O", "O", "Ga", "Ga", "Ga", "Ga", "O", "O", "O", "O", "O", "O", "O", "O", "Ga", "Ga", "Ga", "Ga", "O", "O", "O", "O", "Ga", "Ga", "Ga", "Ga", "O", "O", "O", "O", "O", "O", "O", "O", "Ga", "Ga", "Ga", "Ga", "O", "O", "O", "O", "Ga", "Ga", "Ga", "Ga", "O", "O", "O", "O", "O", "O", "O", "O", "Ga", "Ga", "Ga", "Ga", "O", "O", "O", "O", "Ga", "Ga", "Ga", "Ga", "O", "O", "O", "O", "O", "O", "O", "O", "Ga", "Ga", "Ga", "Ga", "O", "O", "O", "O", "Ga", "Ga", "Ga", "Ga", "O", "O", "O", "O", "O", "O", "O", "O", "Ga", "Ga", "Ga", "Ga", "O", "O", "O", "O", "Ga", "Ga", "Ga", "Ga", "O", "O", "O", "O", "O", "O", "O", "O", "Ga", "Ga", "Ga", "Ga", "O", "O", "Ga", "Ga", "Ga", "Ga", "O", "O", "O", "O", "O", "O", "Ta", "Ta", "Ta", "Ta", "Ta", "Ta", "Ta", "Ta", "B", "B", "B", "B", "B", "B", "B", "B", "B", "B", "B", "B", "B", "B", "B", "B", "Ta", "Ta", "Ta", "Ta", "Ta", "Ta", "Ta", "Ta", "Ta", "Ta", "Ta", "Ta", "Ta", "Ta", "Ta", "Ta", "B", "B", "B", "B", "B", "B", "B", "B", "B", "B", "B", "B", "B", "B", "B", "B", "Ta", "Ta", "Ta", "Ta", "Ta", "Ta", "Ta", "Ta", "B", "B", "B", "B", "B", "B", "B", "B", "B", "B", "B", "B", "B", "B", "B", "B", "Ta", "Ta", "Ta", "Ta", "Ta", "Ta", "Ta", "Ta"], "cartesian_positions_angstrom": [[-0.0, -7.521, -15.218], [-3.038, -7.521, -15.218], [-3.038, -10.613, -15.207], [0.0, -10.613, -15.207], [-3.038, -4.409, -15.132], [-0.0, -4.409, -15.132], [0.0, -1.445, -15.1], [-3.038, -1.445, -15.1], [-1.519, -9.069, -14.427], [-4.557, -9.069, -14.427], [-1.519, -5.984, -14.399], [-4.557, -5.984, -14.399], [-1.518, -12.126, -14.347], [-4.557, -12.126, -14.347], [-1.519, -2.932, -14.131], [-4.557, -2.932, -14.131], [-0.0, -6.005, -13.49], [-3.038, -6.005, -13.49], [-3.038, -9.07, -13.47], [0.001, -9.07, -13.47], [0.002, -12.102, -13.44], [-3.037, -12.102, -13.44], [-3.038, -2.963, -13.245], [0.0, -2.963, -13.245], [-4.557, -7.547, -12.566], [-1.518, -7.547, -12.566], [-1.516, -10.59, -12.534], [-4.554, -10.59, -12.534], [-1.517, -1.273, -12.417], [-4.555, -1.273, -12.417], [-1.518, -4.593, -12.414], [-4.556, -4.593, -12.414], [-1.522, -6.139, -11.062], [-4.561, -6.139, -11.062], [-1.52, -11.921, -10.85], [-4.558, -11.921, -10.85], [-0.003, -2.516, -10.43], [-3.041, -2.516, -10.43], [-1.523, -3.799, -10.246], [-4.561, -3.799, -10.246], [-1.519, -8.865, -10.192], [-4.557, -8.865, -10.192], [-3.039, -9.876, -9.671], [-6.077, -9.876, -9.671], [-3.041, -11.759, -9.508], [-0.003, -11.759, -9.508], [-1.519, -5.605, -9.318], [-4.558, -5.605, -9.318], [-3.04, -1.41, -8.888], [-0.002, -1.41, -8.888], [-1.519, -7.544, -8.764], [-4.558, -7.544, -8.764], [-6.076, -5.424, -8.196], [-3.038, -5.424, -8.196], [-4.558, -11.661, -8.128], [-1.52, -11.66, -8.128], [-1.52, -1.278, -7.465], [-4.558, -1.278, -7.465], [-6.077, -7.49, -7.385], [-3.039, -7.489, -7.386], [-1.52, -3.216, -7.28], [-4.558, -3.216, -7.28], [-0.001, -9.346, -7.026], [-3.039, -9.346, -7.026], [-4.558, -10.351, -6.785], [-1.52, -10.351, -6.785], [-3.039, -4.102, -6.786], [-0.0, -4.102, -6.786], [-4.558, -6.997, -6.272], [-3.039, -1.0, -6.296], [-1.52, -6.997, -6.272], [-0.001, -1.0, -6.296], [-4.558, -10.82, -5.027], [-3.039, -4.623, -5.061], [-1.52, -10.82, -5.027], [-0.001, -4.622, -5.061], [-4.557, -7.505, -4.484], [-3.038, -1.377, -4.484], [-1.519, -7.505, -4.484], [0.0, -1.377, -4.484], [-4.557, -2.371, -4.196], [-3.038, -8.498, -4.196], [-1.519, -2.371, -4.196], [0.0, -8.498, -4.196], [-4.557, -4.28, -3.866], [-3.038, -10.408, -3.866], [-1.519, -4.28, -3.866], [0.0, -10.408, -3.866], [-4.557, -6.171, -3.178], [-3.038, -0.043, -3.178], [-1.519, -6.171, -3.178], [0.0, -0.043, -3.178], [-4.557, -10.242, -2.462], [-3.038, -4.115, -2.462], [-1.519, -10.242, -2.462], [0.0, -4.115, -2.462], [-4.557, -12.133, -1.775], [-3.038, -6.005, -1.775], [-1.519, -12.133, -1.775], [0.0, -6.005, -1.775], [-4.557, -1.787, -1.445], [-3.038, -7.915, -1.445], [-1.519, -1.787, -1.445], [0.0, -7.915, -1.445], [-4.557, -8.908, -1.156], [-3.038, -2.78, -1.156], [-1.519, -8.908, -1.156], [0.0, -2.78, -1.156], [-4.557, -5.652, -0.616], [-3.038, -11.78, -0.616], [-1.519, -5.652, -0.616], [0.0, -11.78, -0.616], [-4.557, -9.376, 0.616], [-3.038, -3.248, 0.616], [-1.519, -9.376, 0.616], [0.0, -3.248, 0.616], [-4.557, -6.119, 1.156], [-3.038, -12.247, 1.156], [-1.519, -6.119, 1.156], [0.0, -12.247, 1.156], [-4.557, -0.985, 1.445], [-3.038, -7.113, 1.445], [-1.519, -0.985, 1.445], [0.0, -7.113, 1.445], [-4.557, -2.894, 1.775], [-3.038, -9.022, 1.775], [-1.519, -2.894, 1.775], [0.0, -9.022, 1.775], [-4.557, -4.785, 2.462], [-3.038, -10.913, 2.462], [-1.519, -4.785, 2.462], [0.0, -10.913, 2.462], [-4.557, -8.857, 3.178], [-3.038, -2.729, 3.178], [-1.519, -8.857, 3.178], [0.0, -2.729, 3.178], [-4.557, -10.747, 3.866], [-3.038, -4.619, 3.866], [-1.519, -10.747, 3.866], [0.0, -4.619, 3.866], [-4.557, -0.401, 4.196], [-3.038, -6.529, 4.196], [-1.519, -0.401, 4.196], [0.0, -6.529, 4.196], [-4.557, -7.522, 4.484], [-3.038, -1.394, 4.484], [-1.519, -7.522, 4.484], [0.0, -1.394, 4.484], [-4.557, -4.232, 5.044], [-3.044, -10.408, 5.072], [-1.519, -4.232, 5.044], [-0.005, -10.408, 5.072], [-4.519, -7.992, 6.277], [-3.07, -1.801, 6.293], [-1.481, -7.992, 6.277], [-0.032, -1.801, 6.293], [-1.533, -4.773, 6.765], [-4.571, -4.773, 6.765], [-0.021, -10.822, 6.841], [-3.06, -10.821, 6.841], [-3.048, -5.708, 7.152], [-0.009, -5.708, 7.152], [-1.546, -11.775, 7.276], [-4.584, -11.775, 7.276], [-1.573, -1.43, 7.393], [-4.611, -1.43, 7.393], [-6.02, -7.617, 7.427], [-2.981, -7.617, 7.427], [-1.649, -3.421, 8.099], [-4.687, -3.421, 8.099], [-5.963, -9.524, 8.202], [-2.925, -9.524, 8.202], [-1.421, -7.433, 8.803], [-4.459, -7.433, 8.803], [-3.373, -1.372, 8.872], [-0.335, -1.372, 8.872], [-3.18, -3.298, 9.322], [-0.142, -3.298, 9.322], [-1.26, -9.251, 9.553], [-4.299, -9.25, 9.553], [-3.122, -5.094, 9.971], [-0.084, -5.094, 9.971], [-4.569, -6.263, 10.294], [-1.531, -6.263, 10.294], [-3.911, -0.504, 10.492], [-0.873, -0.504, 10.492], [-1.113, -10.882, 10.6], [-4.151, -10.882, 10.6], [-5.73, -8.879, 10.792], [-2.691, -8.879, 10.792], [-2.338, -2.966, 10.951], [-5.376, -2.966, 10.951], [-5.628, -10.539, 12.23], [-2.59, -10.539, 12.23], [-2.543, -4.394, 12.418], [-5.581, -4.394, 12.418], [-2.579, -7.514, 12.415], [-5.617, -7.514, 12.415], [-2.483, -1.458, 12.446], [-5.521, -1.458, 12.446], [-1.021, -12.086, 13.285], [-4.06, -12.086, 13.285], [-4.103, -9.062, 13.299], [-1.065, -9.062, 13.299], [-1.028, -5.958, 13.346], [-4.066, -5.958, 13.346], [-4.032, -2.939, 13.425], [-0.994, -2.939, 13.425], [-5.611, -9.071, 14.179], [-2.573, -9.071, 14.179], [-5.582, -12.08, 14.197], [-2.544, -12.08, 14.197], [-2.548, -5.982, 14.28], [-5.586, -5.982, 14.28], [-2.525, -2.932, 14.342], [-5.563, -2.932, 14.342], [-4.077, -10.57, 15.052], [-1.039, -10.57, 15.052], [-4.077, -7.54, 15.066], [-1.038, -7.54, 15.066], [-4.051, -1.353, 15.092], [-1.012, -1.353, 15.092], [-1.016, -4.47, 15.13], [-4.055, -4.47, 15.13], [-5.584, -6.002, 16.998], [-5.579, -2.912, 16.987], [-5.582, -12.091, 16.994], [-5.587, -9.049, 17.003], [-2.545, -6.002, 16.998], [-2.541, -2.912, 16.987], [-2.544, -12.091, 16.994], [-2.549, -9.049, 17.003], [-1.024, -4.455, 17.77], [-1.023, -1.378, 17.775], [-1.027, -10.572, 17.804], [-1.027, -7.522, 17.808], [-4.062, -4.455, 17.77], [-4.061, -1.378, 17.775], [-4.065, -10.572, 17.804], [-4.065, -7.522, 17.808], [-5.582, -4.453, 18.723], [-5.582, -1.38, 18.722], [-5.584, -10.575, 18.746], [-5.584, -7.52, 18.749], [-2.544, -4.453, 18.723], [-2.543, -1.38, 18.722], [-2.545, -10.575, 18.746], [-2.546, -7.52, 18.749], [-4.063, -2.917, 19.648], [-4.063, -12.108, 19.658], [-4.064, -9.047, 19.674], [-4.064, -5.981, 19.662], [-1.024, -2.917, 19.648], [-1.025, -12.108, 19.658], [-1.026, -9.047, 19.674], [-1.025, -5.981, 19.662], [-5.582, -4.445, 20.578], [-5.582, -1.385, 20.573], [-5.583, -10.587, 20.605], [-5.583, -7.507, 20.604], [-2.544, -4.445, 20.578], [-2.544, -1.385, 20.573], [-2.545, -10.587, 20.605], [-2.545, -7.507, 20.605], [-4.063, -4.441, 21.517], [-4.063, -1.387, 21.503], [-4.063, -10.591, 21.555], [-4.063, -7.503, 21.555], [-1.024, -4.441, 21.517], [-1.024, -1.387, 21.503], [-1.025, -10.591, 21.555], [-1.025, -7.503, 21.555], [-5.581, -2.909, 22.304], [-5.582, -12.14, 22.34], [-5.582, -9.05, 22.332], [-5.582, -5.954, 22.338], [-2.543, -2.909, 22.304], [-2.544, -12.14, 22.34], [-2.544, -9.05, 22.332], [-2.543, -5.954, 22.338]]}, "structure_relaxed_in_r2scan": {"lattice_angstrom": [[-6.077, 0.0, 0.0], [0.0, -12.256, 0.0], [2.053, 0.024, 39.518]], "species": ["Ta", "Ta", "Ta", "Ta", "Ta", "Ta", "Ta", "Ta", "B", "B", "B", "B", "B", "B", "B", "B", "B", "B", "B", "B", "B", "B", "B", "B", "Ta", "Ta", "Ta", "Ta", "Ta", "Ta", "Ta", "Ta", "O", "O", "O", "O", "Ga", "Ga", "O", "O", "Ga", "Ga", "O", "O", "Ga", "Ga", "Ga", "Ga", "O", "O", "O", "O", "O", "O", "O", "O", "Ga", "Ga", "Ga", "Ga", "O", "O", "O", "O", "Ga", "Ga", "Ga", "Ga", "O", "O", "O", "O", "O", "O", "O", "O", "Ga", "Ga", "Ga", "Ga", "O", "O", "O", "O", "Ga", "Ga", "Ga", "Ga", "O", "O", "O", "O", "O", "O", "O", "O", "Ga", "Ga", "Ga", "Ga", "O", "O", "O", "O", "Ga", "Ga", "Ga", "Ga", "O", "O", "O", "O", "O", "O", "O", "O", "Ga", "Ga", "Ga", "Ga", "O", "O", "O", "O", "Ga", "Ga", "Ga", "Ga", "O", "O", "O", "O", "O", "O", "O", "O", "Ga", "Ga", "Ga", "Ga", "O", "O", "O", "O", "Ga", "Ga", "Ga", "Ga", "O", "O", "O", "O", "O", "O", "O", "O", "Ga", "Ga", "Ga", "Ga", "O", "O", "O", "O", "Ga", "Ga", "Ga", "Ga", "O", "O", "O", "O", "O", "O", "O", "O", "Ga", "Ga", "Ga", "Ga", "O", "O", "Ga", "Ga", "Ga", "Ga", "O", "O", "O", "O", "O", "O", "Ta", "Ta", "Ta", "Ta", "Ta", "Ta", "Ta", "Ta", "B", "B", "B", "B", "B", "B", "B", "B", "B", "B", "B", "B", "B", "B", "B", "B", "Ta", "Ta", "Ta", "Ta", "Ta", "Ta", "Ta", "Ta", "Ta", "Ta", "Ta", "Ta", "Ta", "Ta", "Ta", "Ta", "B", "B", "B", "B", "B", "B", "B", "B", "B", "B", "B", "B", "B", "B", "B", "B", "Ta", "Ta", "Ta", "Ta", "Ta", "Ta", "Ta", "Ta", "B", "B", "B", "B", "B", "B", "B", "B", "B", "B", "B", "B", "B", "B", "B", "B", "Ta", "Ta", "Ta", "Ta", "Ta", "Ta", "Ta", "Ta"], "cartesian_positions_angstrom": [[-0.005, -7.53, -15.255], [-3.043, -7.53, -15.255], [-3.042, -10.617, -15.223], [-0.004, -10.617, -15.223], [-3.044, -4.439, -15.178], [-0.006, -4.439, -15.178], [-0.004, -1.416, -15.167], [-3.042, -1.416, -15.167], [-1.523, -9.068, -14.422], [-4.561, -9.068, -14.422], [-1.525, -5.994, -14.425], [-4.563, -5.994, -14.425], [-1.523, -12.132, -14.336], [-4.561, -12.132, -14.336], [-1.524, -2.94, -14.256], [-4.562, -2.94, -14.256], [-0.006, -6.006, -13.515], [-3.044, -6.006, -13.515], [-3.043, -9.069, -13.493], [-0.004, -9.069, -13.493], [-0.004, -12.11, -13.435], [-3.042, -12.11, -13.435], [-3.042, -2.952, -13.353], [-0.004, -2.952, -13.353], [-4.563, -7.526, -12.575], [-1.525, -7.526, -12.575], [-1.522, -10.593, -12.55], [-4.561, -10.593, -12.55], [-1.523, -1.33, -12.468], [-4.561, -1.33, -12.468], [-1.523, -4.586, -12.418], [-4.562, -4.586, -12.418], [-1.535, -6.129, -11.056], [-4.573, -6.129, -11.056], [-1.52, -11.922, -10.82], [-4.558, -11.922, -10.82], [0.001, -2.492, -10.458], [-3.037, -2.492, -10.458], [-1.514, -3.832, -10.218], [-4.552, -3.832, -10.218], [-1.518, -8.885, -10.186], [-4.557, -8.885, -10.186], [-3.038, -9.871, -9.607], [-6.076, -9.871, -9.607], [-3.039, -11.754, -9.522], [-0.001, -11.754, -9.522], [-1.518, -5.585, -9.312], [-4.556, -5.585, -9.312], [-3.038, -1.399, -8.844], [-0.0, -1.399, -8.844], [-1.517, -7.532, -8.734], [-4.555, -7.532, -8.734], [-6.075, -5.43, -8.156], [-3.037, -5.43, -8.156], [-4.557, -11.645, -8.096], [-1.519, -11.645, -8.096], [-1.519, -1.257, -7.476], [-4.557, -1.257, -7.476], [-6.075, -7.469, -7.396], [-3.037, -7.469, -7.396], [-1.518, -3.2, -7.215], [-4.557, -3.2, -7.215], [0.001, -9.316, -6.962], [-3.038, -9.316, -6.962], [-4.557, -10.332, -6.792], [-1.518, -10.332, -6.792], [-3.038, -4.102, -6.785], [0.001, -4.102, -6.785], [-4.557, -6.985, -6.246], [-3.038, -0.983, -6.27], [-1.518, -6.984, -6.246], [0.0, -0.983, -6.27], [-4.557, -10.795, -5.009], [-3.038, -4.61, -5.038], [-1.519, -10.795, -5.009], [0.0, -4.61, -5.038], [-4.557, -7.505, -4.484], [-3.038, -1.377, -4.484], [-1.519, -7.505, -4.484], [0.0, -1.377, -4.484], [-4.557, -2.371, -4.196], [-3.038, -8.498, -4.196], [-1.519, -2.371, -4.196], [0.0, -8.498, -4.196], [-4.557, -4.28, -3.866], [-3.038, -10.408, -3.866], [-1.519, -4.28, -3.866], [0.0, -10.408, -3.866], [-4.557, -6.171, -3.178], [-3.038, -0.043, -3.178], [-1.519, -6.171, -3.178], [0.0, -0.043, -3.178], [-4.557, -10.242, -2.462], [-3.038, -4.115, -2.462], [-1.519, -10.242, -2.462], [0.0, -4.115, -2.462], [-4.557, -12.133, -1.775], [-3.038, -6.005, -1.775], [-1.519, -12.133, -1.775], [0.0, -6.005, -1.775], [-4.557, -1.787, -1.445], [-3.038, -7.915, -1.445], [-1.519, -1.787, -1.445], [0.0, -7.915, -1.445], [-4.557, -8.908, -1.156], [-3.038, -2.78, -1.156], [-1.519, -8.908, -1.156], [0.0, -2.78, -1.156], [-4.557, -5.652, -0.616], [-3.038, -11.78, -0.616], [-1.519, -5.652, -0.616], [0.0, -11.78, -0.616], [-4.557, -9.376, 0.616], [-3.038, -3.248, 0.616], [-1.519, -9.376, 0.616], [0.0, -3.248, 0.616], [-4.557, -6.119, 1.156], [-3.038, -12.247, 1.156], [-1.519, -6.119, 1.156], [0.0, -12.247, 1.156], [-4.557, -0.985, 1.445], [-3.038, -7.113, 1.445], [-1.519, -0.985, 1.445], [0.0, -7.113, 1.445], [-4.557, -2.894, 1.775], [-3.038, -9.022, 1.775], [-1.519, -2.894, 1.775], [0.0, -9.022, 1.775], [-4.557, -4.785, 2.462], [-3.038, -10.913, 2.462], [-1.519, -4.785, 2.462], [0.0, -10.913, 2.462], [-4.557, -8.857, 3.178], [-3.038, -2.729, 3.178], [-1.519, -8.857, 3.178], [0.0, -2.729, 3.178], [-4.557, -10.747, 3.866], [-3.038, -4.619, 3.866], [-1.519, -10.747, 3.866], [0.0, -4.619, 3.866], [-4.557, -0.401, 4.196], [-3.038, -6.529, 4.196], [-1.519, -0.401, 4.196], [0.0, -6.529, 4.196], [-4.557, -7.522, 4.484], [-3.038, -1.394, 4.484], [-1.519, -7.522, 4.484], [0.0, -1.394, 4.484], [-4.558, -4.262, 5.023], [-3.048, -10.418, 5.043], [-1.519, -4.262, 5.023], [-0.01, -10.418, 5.043], [-4.502, -8.007, 6.244], [-3.113, -1.846, 6.256], [-1.464, -8.007, 6.244], [-0.075, -1.846, 6.256], [-1.525, -4.77, 6.778], [-4.563, -4.77, 6.778], [-0.049, -10.834, 6.836], [-3.088, -10.834, 6.836], [-3.039, -5.725, 7.101], [-0.001, -5.725, 7.101], [-1.573, -11.809, 7.186], [-4.611, -11.809, 7.186], [-1.64, -1.467, 7.41], [-4.678, -1.467, 7.41], [-5.992, -7.639, 7.42], [-2.954, -7.639, 7.42], [-1.675, -3.453, 8.103], [-4.713, -3.453, 8.103], [-5.959, -9.529, 8.154], [-2.92, -9.529, 8.154], [-1.384, -7.427, 8.755], [-4.422, -7.427, 8.755], [-3.34, -1.386, 8.791], [-0.301, -1.386, 8.792], [-3.237, -3.275, 9.367], [-0.199, -3.275, 9.367], [-1.19, -9.23, 9.568], [-4.229, -9.23, 9.568], [-3.073, -5.057, 10.078], [-0.034, -5.057, 10.078], [-4.454, -6.311, 10.333], [-1.415, -6.311, 10.333], [-3.861, -0.468, 10.493], [-0.822, -0.468, 10.493], [-1.067, -10.842, 10.578], [-4.105, -10.842, 10.578], [-5.694, -8.846, 10.75], [-2.655, -8.846, 10.75], [-2.163, -2.956, 10.862], [-5.201, -2.956, 10.862], [-5.576, -10.553, 12.215], [-2.538, -10.553, 12.215], [-2.505, -4.392, 12.328], [-5.544, -4.392, 12.328], [-2.544, -7.491, 12.392], [-5.583, -7.491, 12.392], [-2.42, -1.422, 12.422], [-5.458, -1.422, 12.422], [-0.967, -12.072, 13.278], [-4.006, -12.072, 13.278], [-4.059, -9.058, 13.265], [-1.021, -9.058, 13.265], [-0.998, -5.95, 13.32], [-4.036, -5.95, 13.32], [-3.976, -2.934, 13.374], [-0.937, -2.934, 13.374], [-5.57, -9.064, 14.126], [-2.531, -9.064, 14.126], [-5.532, -12.079, 14.202], [-2.493, -12.079, 14.202], [-2.51, -5.966, 14.248], [-5.548, -5.966, 14.248], [-2.471, -2.929, 14.279], [-5.51, -2.929, 14.279], [-4.033, -10.559, 15.061], [-0.995, -10.559, 15.061], [-4.038, -7.527, 15.057], [-1.0, -7.527, 15.057], [-4.0, -1.361, 15.073], [-0.962, -1.361, 15.073], [-0.971, -4.451, 15.1], [-4.009, -4.451, 15.1], [-5.548, -5.986, 16.979], [-5.537, -2.904, 16.972], [-5.54, -12.084, 16.964], [-5.549, -9.036, 16.989], [-2.51, -5.986, 16.979], [-2.498, -2.904, 16.972], [-2.501, -12.084, 16.964], [-2.51, -9.036, 16.989], [-0.986, -4.444, 17.805], [-0.983, -1.369, 17.807], [-0.987, -10.568, 17.818], [-0.99, -7.51, 17.822], [-4.025, -4.444, 17.805], [-4.021, -1.369, 17.807], [-4.025, -10.568, 17.818], [-4.029, -7.51, 17.822], [-5.544, -4.446, 18.732], [-5.542, -1.369, 18.731], [-5.545, -10.568, 18.743], [-5.547, -7.512, 18.747], [-2.506, -4.446, 18.732], [-2.504, -1.369, 18.731], [-2.507, -10.568, 18.743], [-2.509, -7.512, 18.747], [-4.024, -2.906, 19.676], [-4.026, -12.102, 19.683], [-4.029, -9.04, 19.693], [-4.027, -5.972, 19.688], [-0.986, -2.906, 19.676], [-0.988, -12.102, 19.683], [-0.99, -9.04, 19.693], [-0.988, -5.972, 19.688], [-5.546, -4.433, 20.629], [-5.545, -1.381, 20.624], [-5.547, -10.576, 20.636], [-5.546, -7.498, 20.64], [-2.508, -4.433, 20.629], [-2.507, -1.381, 20.624], [-2.508, -10.576, 20.636], [-2.508, -7.498, 20.64], [-4.027, -4.436, 21.547], [-4.027, -1.381, 21.546], [-4.027, -10.576, 21.56], [-4.028, -7.499, 21.57], [-0.988, -4.436, 21.547], [-0.988, -1.381, 21.546], [-0.989, -10.576, 21.56], [-0.99, -7.499, 21.57], [-5.546, -2.902, 22.396], [-5.546, -12.116, 22.391], [-5.548, -9.047, 22.385], [-5.547, -5.956, 22.398], [-2.508, -2.902, 22.396], [-2.508, -12.116, 22.391], [-2.509, -9.047, 22.385], [-2.509, -5.956, 22.398]]}}, {"contact_face": "(001)", "contact_strains_percent": [-3.6, -6.3], "area_angstrom2": 74.5, "formula": "B64Ga64O96Ta56", "electron_barrier_eV": 0.01, "hole_barrier_eV": 4.17, "interface_energy_J_per_m2": 1.44, "k_mesh": [4, 2, 1], "largest_force_eV_per_angstrom": 0.076, "relaxation_settled": true, "thickest_mixed_layer_angstrom": 0.0, "contact_atoms": 120, "contact_atoms_over_3.6_angstrom_from_the_semiconductors": 84, "structure_from_the_learned_potential": {"lattice_angstrom": [[-1.519, 6.128, 0.0], [-12.153, 0.0, 0.0], [2.497, 1.642, 39.558]], "species": ["Ta", "Ta", "Ta", "Ta", "Ta", "Ta", "Ta", "Ta", "B", "B", "B", "B", "B", "B", "B", "B", "B", "B", "B", "B", "B", "B", "B", "B", "Ta", "Ta", "Ta", "Ta", "Ta", "Ta", "Ta", "Ta", "O", "O", "O", "O", "Ga", "Ga", "O", "Ga", "Ga", "O", "O", "O", "Ga", "Ga", "Ga", "Ga", "O", "O", "O", "O", "O", "O", "O", "O", "Ga", "Ga", "Ga", "Ga", "O", "O", "O", "O", "Ga", "Ga", "Ga", "Ga", "O", "O", "O", "O", "O", "O", "O", "O", "Ga", "Ga", "Ga", "Ga", "O", "O", "O", "O", "Ga", "Ga", "Ga", "Ga", "O", "O", "O", "O", "O", "O", "O", "O", "Ga", "Ga", "Ga", "Ga", "O", "O", "O", "O", "Ga", "Ga", "Ga", "Ga", "O", "O", "O", "O", "O", "O", "O", "O", "Ga", "Ga", "Ga", "Ga", "O", "O", "O", "O", "Ga", "Ga", "Ga", "Ga", "O", "O", "O", "O", "O", "O", "O", "O", "Ga", "Ga", "Ga", "Ga", "O", "O", "O", "O", "Ga", "Ga", "Ga", "Ga", "O", "O", "O", "O", "O", "O", "O", "O", "Ga", "Ga", "Ga", "Ga", "O", "O", "O", "O", "Ga", "Ga", "Ga", "Ga", "O", "O", "O", "O", "O", "O", "O", "O", "Ga", "Ga", "Ga", "Ga", "O", "O", "O", "Ga", "Ga", "O", "Ga", "Ga", "O", "O", "O", "O", "Ta", "Ta", "Ta", "Ta", "Ta", "Ta", "Ta", "Ta", "B", "B", "B", "B", "B", "B", "B", "B", "B", "B", "B", "B", "B", "B", "B", "B", "Ta", "Ta", "Ta", "Ta", "Ta", "Ta", "Ta", "Ta", "Ta", "Ta", "Ta", "Ta", "Ta", "Ta", "Ta", "Ta", "B", "B", "B", "B", "B", "B", "B", "B", "B", "B", "B", "B", "B", "B", "B", "B", "Ta", "Ta", "Ta", "Ta", "Ta", "Ta", "Ta", "Ta", "B", "B", "B", "B", "B", "B", "B", "B", "B", "B", "B", "B", "B", "B", "B", "B", "Ta", "Ta", "Ta", "Ta", "Ta", "Ta", "Ta", "Ta"], "cartesian_positions_angstrom": [[-10.182, 3.148, -15.22], [-9.427, 0.095, -15.218], [-6.517, 0.889, -15.174], [-7.269, 3.927, -15.166], [-1.675, 5.423, -15.16], [-0.914, 2.366, -15.153], [-3.71, 1.63, -15.082], [-4.462, 4.662, -15.075], [-9.129, 5.082, -14.42], [-11.993, 4.294, -14.387], [-8.356, 2.01, -14.377], [-11.224, 1.23, -14.35], [-6.271, 5.848, -14.272], [-1.903, 0.451, -14.231], [-2.679, 3.495, -14.176], [-5.505, 2.78, -14.177], [-10.565, 4.708, -13.486], [-7.731, 5.466, -13.437], [-1.235, 3.901, -13.416], [-9.79, 1.62, -13.436], [-3.328, 0.085, -13.361], [-0.46, 0.847, -13.392], [-6.945, 2.384, -13.371], [-4.09, 3.114, -13.264], [-8.789, 3.547, -12.61], [-7.969, 0.462, -12.543], [-11.592, 2.805, -12.538], [-12.332, 5.828, -12.502], [-5.952, 4.408, -12.412], [-5.148, 1.178, -12.4], [-3.023, 5.052, -12.397], [-2.267, 1.895, -12.364], [-1.621, 0.345, -10.823], [-6.177, 6.059, -10.812], [-7.702, 0.19, -10.649], [-10.676, 0.165, -10.614], [-1.525, 3.691, -10.352], [-4.468, 3.526, -10.335], [-12.099, 2.493, -10.26], [-7.487, 3.329, -10.25], [-10.338, 3.458, -10.224], [-3.013, 2.288, -10.178], [-5.891, 2.159, -10.189], [-8.989, 2.341, -9.573], [-3.081, 0.44, -9.504], [-12.202, 0.613, -9.497], [-6.095, 0.363, -9.44], [-9.139, 0.477, -9.357], [-1.532, 4.753, -8.849], [-4.525, 4.691, -8.841], [-7.553, 4.631, -8.827], [-10.616, 4.695, -8.828], [-1.519, 0.675, -8.183], [-4.533, 0.606, -8.167], [-10.682, 0.651, -8.091], [-7.547, 0.575, -8.063], [-3.041, 4.841, -7.441], [-12.168, 4.85, -7.427], [-6.067, 4.806, -7.425], [-9.102, 4.814, -7.382], [-12.157, 2.928, -7.232], [-6.07, 2.889, -7.228], [-3.047, 2.917, -7.23], [-9.108, 2.943, -7.01], [-4.55, 1.937, -6.819], [-1.525, 1.98, -6.813], [-7.588, 1.943, -6.781], [-10.644, 1.98, -6.77], [-1.537, 5.179, -6.284], [-10.651, 5.202, -6.276], [-7.565, 5.196, -6.271], [-4.552, 5.194, -6.286], [-10.648, 1.471, -5.031], [-7.587, 1.464, -5.03], [-4.553, 1.49, -5.058], [-1.52, 1.497, -5.062], [-1.519, 4.751, -4.484], [-10.634, 4.751, -4.484], [-7.596, 4.751, -4.484], [-4.557, 4.751, -4.484], [-12.153, 3.757, -4.196], [-9.115, 3.757, -4.196], [-6.076, 3.757, -4.196], [-3.038, 3.757, -4.196], [-12.153, 1.848, -3.866], [-9.115, 1.848, -3.866], [-6.076, 1.848, -3.866], [-3.038, 1.848, -3.866], [-1.519, 6.085, -3.178], [-10.634, 6.085, -3.178], [-7.596, 6.085, -3.178], [-4.557, 6.085, -3.178], [-10.634, 2.013, -2.462], [-7.596, 2.013, -2.462], [-4.557, 2.013, -2.462], [-1.519, 2.013, -2.462], [-10.634, 0.123, -1.775], [-7.596, 0.123, -1.775], [-4.557, 0.123, -1.775], [-1.519, 0.123, -1.775], [-12.153, 4.341, -1.445], [-9.115, 4.341, -1.445], [-6.076, 4.341, -1.445], [-3.038, 4.341, -1.445], [-10.634, 3.348, -1.156], [-7.596, 3.348, -1.156], [-4.557, 3.348, -1.156], [-1.519, 3.348, -1.156], [-12.153, 0.476, -0.616], [-9.115, 0.476, -0.616], [-6.076, 0.476, -0.616], [-3.038, 0.476, -0.616], [-10.634, 2.88, 0.616], [-7.596, 2.88, 0.616], [-4.557, 2.88, 0.616], [-1.519, 2.88, 0.616], [-12.153, 0.008, 1.156], [-9.115, 0.008, 1.156], [-6.076, 0.008, 1.156], [-3.038, 0.008, 1.156], [-12.153, 5.143, 1.445], [-9.115, 5.143, 1.445], [-6.076, 5.143, 1.445], [-3.038, 5.143, 1.445], [-12.153, 3.233, 1.775], [-9.115, 3.233, 1.775], [-6.076, 3.233, 1.775], [-3.038, 3.233, 1.775], [-12.153, 1.343, 2.462], [-9.115, 1.343, 2.462], [-6.076, 1.343, 2.462], [-3.038, 1.343, 2.462], [-10.634, 3.399, 3.178], [-7.596, 3.399, 3.178], [-4.557, 3.399, 3.178], [-1.519, 3.399, 3.178], [-10.634, 1.509, 3.866], [-7.596, 1.509, 3.866], [-4.557, 1.509, 3.866], [-1.519, 1.509, 3.866], [-12.153, 5.727, 4.196], [-9.115, 5.727, 4.196], [-6.076, 5.727, 4.196], [-3.038, 5.727, 4.196], [-10.634, 4.734, 4.484], [-7.596, 4.734, 4.484], [-4.557, 4.734, 4.484], [-1.519, 4.734, 4.484], [-12.14, 1.886, 5.031], [-9.114, 1.86, 5.062], [-6.081, 1.866, 5.058], [-3.047, 1.892, 5.031], [-10.616, 4.306, 6.285], [-7.602, 4.291, 6.287], [-4.589, 4.289, 6.272], [-1.503, 4.284, 6.276], [-12.142, 1.376, 6.77], [-3.046, 1.414, 6.782], [-9.108, 1.375, 6.813], [-6.083, 1.419, 6.819], [-1.526, 0.414, 7.011], [-7.586, 0.44, 7.231], [-4.564, 0.467, 7.226], [-10.63, 0.428, 7.234], [-3.052, 4.671, 7.382], [-6.087, 4.678, 7.424], [-12.139, 4.634, 7.427], [-9.112, 4.643, 7.442], [-3.087, 2.783, 8.064], [-12.105, 2.706, 8.089], [-6.1, 2.751, 8.165], [-9.115, 2.68, 8.183], [-1.538, 4.792, 8.826], [-4.604, 4.856, 8.827], [-7.63, 4.789, 8.842], [-10.621, 4.73, 8.85], [-1.496, 2.88, 9.354], [-4.54, 2.998, 9.441], [-10.586, 2.74, 9.494], [-7.552, 2.91, 9.501], [-1.64, 1.015, 9.574], [-4.74, 1.201, 10.182], [-7.614, 1.062, 10.175], [-1.81, 6.025, 10.225], [-4.667, 6.161, 10.246], [-10.688, 0.858, 10.26], [-7.677, 5.953, 10.333], [-10.625, 5.788, 10.354], [-12.111, 3.197, 10.608], [-2.929, 3.173, 10.648], [-5.972, 3.42, 10.815], [-9.009, 3.001, 10.824], [-8.361, 1.451, 12.365], [-9.125, 4.421, 12.395], [-5.481, 2.167, 12.399], [-6.2, 5.066, 12.411], [-11.97, 3.642, 12.504], [-11.193, 0.546, 12.537], [-2.659, 2.882, 12.542], [-3.364, 5.927, 12.607], [-6.542, 0.228, 13.265], [-3.688, 0.958, 13.369], [-7.304, 3.261, 13.363], [-10.171, 2.497, 13.393], [-0.84, 1.722, 13.432], [-10.915, 5.572, 13.408], [-4.42, 4.007, 13.433], [-1.587, 4.766, 13.478], [-9.474, 5.977, 14.177], [-5.127, 0.565, 14.184], [-8.729, 2.895, 14.235], [-5.878, 3.626, 14.276], [-11.561, 2.115, 14.352], [-2.276, 1.335, 14.376], [-12.313, 5.181, 14.379], [-3.022, 4.392, 14.414], [-7.69, 4.812, 15.075], [-6.923, 1.718, 15.08], [-9.72, 0.979, 15.15], [-10.479, 4.053, 15.155], [-4.881, 5.547, 15.165], [-4.114, 2.46, 15.171], [-1.206, 3.253, 15.215], [-0.45, 0.198, 15.216], [-5.908, 3.636, 17.116], [-5.149, 0.571, 17.134], [-9.449, 5.951, 17.135], [-8.69, 2.887, 17.122], [-12.299, 5.183, 17.091], [-11.539, 2.119, 17.091], [-3.048, 4.402, 17.084], [-2.288, 1.337, 17.088], [-4.084, 2.492, 17.9], [-4.842, 5.552, 17.902], [-7.676, 4.79, 17.98], [-6.918, 1.731, 17.977], [-10.508, 4.03, 17.909], [-9.749, 0.967, 17.908], [-1.218, 3.26, 17.859], [-0.459, 0.195, 17.86], [-5.494, 2.114, 18.87], [-6.252, 5.172, 18.871], [-9.099, 4.407, 18.872], [-8.341, 1.347, 18.872], [-11.944, 3.643, 18.823], [-11.185, 0.58, 18.822], [-2.649, 2.876, 18.821], [-3.408, 5.938, 18.821], [-6.537, 0.197, 19.813], [-7.297, 3.261, 19.814], [-10.145, 2.494, 19.776], [-10.905, 5.558, 19.776], [-0.84, 1.728, 19.738], [-1.6, 4.792, 19.738], [-3.689, 0.963, 19.776], [-4.448, 4.026, 19.776], [-5.488, 2.113, 20.735], [-6.248, 5.178, 20.734], [-9.104, 4.409, 20.733], [-8.345, 1.345, 20.733], [-11.949, 3.641, 20.684], [-11.191, 0.581, 20.683], [-2.642, 2.874, 20.684], [-3.404, 5.944, 20.684], [-6.917, 1.73, 21.696], [-7.677, 4.795, 21.695], [-10.539, 4.023, 21.647], [-9.78, 0.96, 21.647], [-1.218, 3.258, 21.577], [-0.46, 0.199, 21.574], [-4.052, 2.498, 21.655], [-4.813, 5.565, 21.652], [-5.087, 0.588, 22.47], [-5.847, 3.653, 22.466], [-8.75, 2.871, 22.462], [-9.509, 5.934, 22.463], [-11.599, 2.103, 22.431], [-12.359, 5.168, 22.418], [-2.227, 1.354, 22.436], [-2.987, 4.42, 22.417]]}, "structure_relaxed_in_r2scan": {"lattice_angstrom": [[-1.519, 6.128, 0.0], [-12.153, 0.0, 0.0], [2.532, 1.715, 39.521]], "species": ["Ta", "Ta", "Ta", "Ta", "Ta", "Ta", "Ta", "Ta", "B", "B", "B", "B", "B", "B", "B", "B", "B", "B", "B", "B", "B", "B", "B", "B", "Ta", "Ta", "Ta", "Ta", "Ta", "Ta", "Ta", "Ta", "O", "O", "O", "O", "Ga", "Ga", "O", "Ga", "Ga", "O", "O", "O", "Ga", "Ga", "Ga", "Ga", "O", "O", "O", "O", "O", "O", "O", "O", "Ga", "Ga", "Ga", "Ga", "O", "O", "O", "O", "Ga", "Ga", "Ga", "Ga", "O", "O", "O", "O", "O", "O", "O", "O", "Ga", "Ga", "Ga", "Ga", "O", "O", "O", "O", "Ga", "Ga", "Ga", "Ga", "O", "O", "O", "O", "O", "O", "O", "O", "Ga", "Ga", "Ga", "Ga", "O", "O", "O", "O", "Ga", "Ga", "Ga", "Ga", "O", "O", "O", "O", "O", "O", "O", "O", "Ga", "Ga", "Ga", "Ga", "O", "O", "O", "O", "Ga", "Ga", "Ga", "Ga", "O", "O", "O", "O", "O", "O", "O", "O", "Ga", "Ga", "Ga", "Ga", "O", "O", "O", "O", "Ga", "Ga", "Ga", "Ga", "O", "O", "O", "O", "O", "O", "O", "O", "Ga", "Ga", "Ga", "Ga", "O", "O", "O", "O", "Ga", "Ga", "Ga", "Ga", "O", "O", "O", "O", "O", "O", "O", "O", "Ga", "Ga", "Ga", "Ga", "O", "O", "O", "Ga", "Ga", "O", "Ga", "Ga", "O", "O", "O", "O", "Ta", "Ta", "Ta", "Ta", "Ta", "Ta", "Ta", "Ta", "B", "B", "B", "B", "B", "B", "B", "B", "B", "B", "B", "B", "B", "B", "B", "B", "Ta", "Ta", "Ta", "Ta", "Ta", "Ta", "Ta", "Ta", "Ta", "Ta", "Ta", "Ta", "Ta", "Ta", "Ta", "Ta", "B", "B", "B", "B", "B", "B", "B", "B", "B", "B", "B", "B", "B", "B", "B", "B", "Ta", "Ta", "Ta", "Ta", "Ta", "Ta", "Ta", "Ta", "B", "B", "B", "B", "B", "B", "B", "B", "B", "B", "B", "B", "B", "B", "B", "B", "Ta", "Ta", "Ta", "Ta", "Ta", "Ta", "Ta", "Ta"], "cartesian_positions_angstrom": [[-10.205, 3.104, -15.207], [-9.447, 0.065, -15.187], [-6.572, 0.828, -15.171], [-7.323, 3.895, -15.176], [-1.658, 5.393, -15.163], [-0.902, 2.32, -15.171], [-3.73, 1.572, -15.124], [-4.481, 4.638, -15.13], [-9.158, 5.035, -14.394], [-12.006, 4.248, -14.391], [-8.391, 1.981, -14.357], [-11.237, 1.201, -14.308], [-6.296, 5.796, -14.31], [-1.917, 0.418, -14.288], [-2.694, 3.459, -14.32], [-5.534, 2.734, -14.314], [-10.592, 4.662, -13.483], [-7.743, 5.432, -13.435], [-1.265, 3.849, -13.462], [-9.807, 1.585, -13.409], [-3.342, 0.04, -13.393], [-0.484, 0.807, -13.393], [-6.956, 2.358, -13.405], [-4.111, 3.09, -13.361], [-8.807, 3.525, -12.594], [-7.974, 0.435, -12.533], [-11.651, 2.785, -12.49], [-12.356, 5.749, -12.453], [-5.958, 4.33, -12.454], [-5.163, 1.148, -12.423], [-3.004, 4.996, -12.425], [-2.302, 1.87, -12.394], [-1.627, 0.279, -10.822], [-6.187, 6.085, -10.813], [-7.694, 0.17, -10.621], [-10.66, 0.195, -10.595], [-1.483, 3.714, -10.412], [-4.459, 3.507, -10.355], [-12.095, 2.46, -10.182], [-7.48, 3.322, -10.222], [-10.37, 3.481, -10.219], [-3.01, 2.248, -10.215], [-5.905, 2.173, -10.091], [-8.993, 2.355, -9.56], [-3.088, 0.426, -9.528], [-12.218, 0.596, -9.507], [-6.096, 0.364, -9.446], [-9.143, 0.495, -9.356], [-1.53, 4.754, -8.829], [-4.524, 4.693, -8.817], [-7.556, 4.646, -8.782], [-10.626, 4.71, -8.784], [-1.522, 0.679, -8.169], [-4.528, 0.609, -8.146], [-10.677, 0.66, -8.067], [-7.552, 0.592, -8.042], [-3.036, 4.856, -7.459], [-12.172, 4.867, -7.436], [-6.059, 4.827, -7.427], [-9.103, 4.835, -7.385], [-12.16, 2.948, -7.165], [-6.069, 2.913, -7.154], [-3.047, 2.93, -7.187], [-9.109, 2.962, -6.97], [-4.55, 1.941, -6.825], [-1.525, 1.979, -6.82], [-7.591, 1.958, -6.781], [-10.643, 1.99, -6.772], [-1.539, 5.19, -6.266], [-10.65, 5.215, -6.253], [-7.563, 5.21, -6.248], [-4.545, 5.202, -6.266], [-10.645, 1.491, -5.013], [-7.589, 1.484, -5.012], [-4.553, 1.508, -5.04], [-1.52, 1.514, -5.044], [-1.519, 4.751, -4.484], [-10.634, 4.751, -4.484], [-7.596, 4.751, -4.484], [-4.557, 4.751, -4.484], [-12.153, 3.757, -4.196], [-9.115, 3.757, -4.196], [-6.076, 3.757, -4.196], [-3.038, 3.757, -4.196], [-12.153, 1.848, -3.866], [-9.115, 1.848, -3.866], [-6.076, 1.848, -3.866], [-3.038, 1.848, -3.866], [-1.519, 6.085, -3.178], [-10.634, 6.085, -3.178], [-7.596, 6.085, -3.178], [-4.557, 6.085, -3.178], [-10.634, 2.013, -2.462], [-7.596, 2.013, -2.462], [-4.557, 2.013, -2.462], [-1.519, 2.013, -2.462], [-10.634, 0.123, -1.775], [-7.596, 0.123, -1.775], [-4.557, 0.123, -1.775], [-1.519, 0.123, -1.775], [-12.153, 4.341, -1.445], [-9.115, 4.341, -1.445], [-6.076, 4.341, -1.445], [-3.038, 4.341, -1.445], [-10.634, 3.348, -1.156], [-7.596, 3.348, -1.156], [-4.557, 3.348, -1.156], [-1.519, 3.348, -1.156], [-12.153, 0.476, -0.616], [-9.115, 0.476, -0.616], [-6.076, 0.476, -0.616], [-3.038, 0.476, -0.616], [-10.634, 2.88, 0.616], [-7.596, 2.88, 0.616], [-4.557, 2.88, 0.616], [-1.519, 2.88, 0.616], [-12.153, 0.008, 1.156], [-9.115, 0.008, 1.156], [-6.076, 0.008, 1.156], [-3.038, 0.008, 1.156], [-12.153, 5.143, 1.445], [-9.115, 5.143, 1.445], [-6.076, 5.143, 1.445], [-3.038, 5.143, 1.445], [-12.153, 3.233, 1.775], [-9.115, 3.233, 1.775], [-6.076, 3.233, 1.775], [-3.038, 3.233, 1.775], [-12.153, 1.343, 2.462], [-9.115, 1.343, 2.462], [-6.076, 1.343, 2.462], [-3.038, 1.343, 2.462], [-10.634, 3.399, 3.178], [-7.596, 3.399, 3.178], [-4.557, 3.399, 3.178], [-1.519, 3.399, 3.178], [-10.634, 1.509, 3.866], [-7.596, 1.509, 3.866], [-4.557, 1.509, 3.866], [-1.519, 1.509, 3.866], [-12.153, 5.727, 4.196], [-9.115, 5.727, 4.196], [-6.076, 5.727, 4.196], [-3.038, 5.727, 4.196], [-10.634, 4.734, 4.484], [-7.596, 4.734, 4.484], [-4.557, 4.734, 4.484], [-1.519, 4.734, 4.484], [-12.142, 1.864, 5.014], [-9.114, 1.841, 5.044], [-6.082, 1.847, 5.041], [-3.046, 1.871, 5.013], [-10.615, 4.294, 6.265], [-7.609, 4.282, 6.266], [-4.591, 4.273, 6.248], [-1.504, 4.269, 6.252], [-12.145, 1.365, 6.772], [-3.044, 1.397, 6.782], [-9.109, 1.375, 6.82], [-6.085, 1.414, 6.825], [-1.526, 0.392, 6.968], [-7.588, 0.425, 7.187], [-4.566, 0.442, 7.156], [-10.628, 0.406, 7.164], [-3.052, 4.648, 7.384], [-6.096, 4.655, 7.427], [-12.135, 4.615, 7.435], [-9.118, 4.627, 7.459], [-3.084, 2.763, 8.044], [-12.112, 2.696, 8.067], [-6.108, 2.745, 8.147], [-9.112, 2.676, 8.169], [-1.53, 4.772, 8.782], [-4.6, 4.836, 8.783], [-7.631, 4.787, 8.817], [-10.625, 4.728, 8.83], [-1.494, 2.859, 9.356], [-4.54, 2.99, 9.448], [-10.57, 2.757, 9.506], [-7.548, 2.925, 9.529], [-1.644, 1.0, 9.56], [-4.73, 1.182, 10.094], [-7.626, 1.102, 10.217], [-1.787, 6.001, 10.218], [-4.675, 6.159, 10.223], [-10.697, 0.893, 10.179], [-7.694, 5.971, 10.356], [-10.676, 5.767, 10.412], [-12.13, 3.155, 10.594], [-2.942, 3.184, 10.622], [-5.969, 3.393, 10.815], [-9.011, 3.071, 10.82], [-8.335, 1.473, 12.396], [-9.153, 4.477, 12.426], [-5.473, 2.196, 12.421], [-6.198, 5.142, 12.453], [-11.953, 3.723, 12.453], [-11.137, 0.559, 12.49], [-2.664, 2.908, 12.533], [-3.35, 5.947, 12.594], [-6.526, 0.254, 13.362], [-3.682, 0.986, 13.406], [-7.295, 3.304, 13.393], [-10.152, 2.536, 13.393], [-0.83, 1.758, 13.408], [-10.891, 5.622, 13.464], [-4.413, 4.04, 13.435], [-1.565, 4.81, 13.482], [-9.462, 6.012, 14.322], [-5.104, 0.61, 14.315], [-8.72, 2.926, 14.29], [-5.861, 3.676, 14.31], [-11.554, 2.142, 14.308], [-2.246, 1.362, 14.357], [-12.303, 5.223, 14.391], [-2.999, 4.436, 14.393], [-7.675, 4.834, 15.131], [-6.907, 1.771, 15.125], [-9.736, 1.024, 15.172], [-10.499, 4.078, 15.164], [-4.834, 5.576, 15.176], [-4.065, 2.516, 15.172], [-1.191, 3.279, 15.186], [-0.432, 0.239, 15.207], [-5.868, 3.674, 17.087], [-5.108, 0.61, 17.082], [-9.461, 5.981, 17.083], [-8.703, 2.917, 17.09], [-12.305, 5.214, 17.092], [-11.546, 2.149, 17.098], [-3.01, 4.437, 17.087], [-2.252, 1.371, 17.089], [-4.058, 2.526, 17.874], [-4.817, 5.59, 17.872], [-7.662, 4.828, 17.88], [-6.903, 1.762, 17.881], [-10.504, 4.064, 17.879], [-9.744, 0.998, 17.88], [-1.204, 3.293, 17.873], [-0.444, 0.229, 17.876], [-5.477, 2.146, 18.817], [-6.238, 5.211, 18.818], [-9.084, 4.446, 18.82], [-8.323, 1.381, 18.821], [-11.932, 3.68, 18.819], [-11.173, 0.613, 18.824], [-2.629, 2.911, 18.817], [-3.391, 5.974, 18.817], [-6.522, 0.232, 19.766], [-7.281, 3.296, 19.762], [-10.13, 2.529, 19.76], [-10.889, 5.593, 19.76], [-0.824, 1.762, 19.758], [-1.584, 4.826, 19.755], [-3.672, 0.997, 19.762], [-4.434, 4.061, 19.759], [-5.477, 2.147, 20.704], [-6.234, 5.212, 20.704], [-9.086, 4.445, 20.697], [-8.326, 1.378, 20.702], [-11.936, 3.676, 20.7], [-11.175, 0.612, 20.701], [-2.629, 2.912, 20.704], [-3.388, 5.975, 20.703], [-6.902, 1.765, 21.648], [-7.662, 4.829, 21.645], [-10.515, 4.06, 21.641], [-9.755, 0.994, 21.642], [-1.203, 3.295, 21.639], [-0.444, 0.23, 21.64], [-4.047, 2.532, 21.647], [-4.808, 5.596, 21.649], [-5.096, 0.621, 22.434], [-5.853, 3.687, 22.432], [-8.714, 2.909, 22.423], [-9.473, 5.971, 22.429], [-11.556, 2.141, 22.431], [-12.317, 5.204, 22.438], [-2.237, 1.384, 22.434], [-2.998, 4.448, 22.439]]}}], "notes_on_the_results": {"notes": ["at electron barriers under 0.31 eV the Fermi level is inside r²SCAN's own conduction band, whose electrons may hold the barrier up", "the search could add or remove atoms at the chemical potentials given, as if from a reservoir, and the interface energy includes what that gained; had the two crystals been their only source, with pure elements left over, the same cells would give 2.38 J/m², or less if those elements reacted in turn", "the valence edge is the highest level on the k-mesh, without spin–orbit coupling, so the gap and the hole barrier may be a little over this method's converged values"]}, "run_times": ["structure search with the learned potential PET-MAD, 3 runs (265 to 280 atoms): 1,379 to 1,609 s each on 16 vCPUs (AMD EPYC).", "r²SCAN relaxation, 3 runs (265 to 280 atoms): 642 to 1,080 s each on 16 vCPUs (AMD EPYC, Intel Xeon).", "r²SCAN single point (265 atoms): 1,460 s on 60 vCPUs (Intel Xeon).", "r²SCAN single point, 2 runs (280 atoms): 217 to 260 s each on 16 vCPUs (AMD EPYC)."]}